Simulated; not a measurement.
{"material": "amorphous SiO₂/largely crystalline HfO₂ with an oxide layer of 50% In and 50% La, at 10.9×10¹⁴ cations/cm²", "family": "thinner and thicker dipole layers between amorphous silica and largely crystalline hafnia", "design": {"dopant": "In", "codopant": "La", "share": 50, "cations": 12}, "added_cations_1e14_per_cm2": {"In": 5.44, "La": 5.44}, "method": "Learned potentials made this structure. NEP89 quenched the two films, and PET-MAD relaxed them, and then, with every mass set to 25 u, melted the middle of the stack at 5000 K, held it at 3200 K for 4.5 ps, cooled it to 1400 K in 9 ps and then to 100 K, and relaxed it. r²SCAN at 500 eV (PAW, Γ point, dipole correction) then relaxed it for up to 12 steps, towards 0.12 eV/Å. Atoms tagged 0 stayed where the potentials put them, and those tagged 2 moved as one body. The undoped stacks' and crystalline oxides' values were calculated beforehand in the DFT code, with the same PAW files. A threshold shift is the vacuum step of a blank, which is the same stack with a layer of HfO₂, less this stack's. The blank's layer has as many cations as this one. What HSE06 adds to the blank is taken from a blank with eight. No cell was tested for whether bonds still join the silica to the hafnia.", "check_against_measurements": "At this dose the method failed its check. With La, Al and Y, mean shifts from the blank were 0.37 V off, where predicting no shift gives 0.29, though the three came out in the measured order. From the stack with no layer, which wasn't the check's zero, they were 0.20 V off. The measured values were interpolated or scaled from other doses, and the other elements and quantities are unchecked at this one. No measured shift was compared for In. Measured with La alone, in other stacks: −55 mV for each 10¹⁴/cm² (Suarez-Segovia et al., IEEE Electron Device Letters), and −0.35 V from a cap of unknown dose (Sato et al., VLSI Symposium 2008).", "limits": "There is no silicon channel, gate metal or fixed charge, and the layer was put at the interface by hand. The potentials have no explicit long-range electrostatics. PET-MAD's energies favour large dipoles more than r²SCAN's do, so it probably exaggerates differences between layers. The slab's free faces can set its gap. The melt's height is fixed by an assumed volume for each oxide, which the added thickness mostly repeats.", "note": "This is one small glass. Its step scatters from glass to glass by 0.6 to 1.2 V, depending on the layer, so only the mean of many is a prediction. A state's shares are as the DFT code divides it among the atoms, and another division would give other shares.", "zero_of_the_shifts": "The blank only adds HfO₂ to HfO₂, which should shift nothing, yet its vacuum step lies 0.41 ± 0.05 V from that of the stack with no layer, for an unknown cause. So the zero of these shifts is unsure by about that much, and those from the blank were mostly more negative than the measured ones.", "threshold_shift_of_all_cells_V": {"mean": -0.712, "standard_error": 0.066, "cells": 126, "mean_from_the_stack_with_no_layer": -0.309}, "r2SCAN": {"vacuum_step_hafnia_less_silica_eV": -0.06, "slab_gap_eV": 2.917, "highest_filled_state_shares": {"Si": 0.0, "O": 0.96, "Hf": 0.04, "In": 0.0, "La": 0.0}, "lowest_empty_state_shares": {"Si": 0.02, "O": 0.58, "Hf": 0.02, "In": 0.33, "La": 0.04}, "threshold_shift_V": -1.444, "largest_force_left_eV_per_angstrom": 0.556, "dopants": {"In": {"effective_coordination_number": 4.09, "oxygen_bond_angstrom": 2.083, "share_of_its_oxygens_on_Si": 0.38, "share_of_its_oxygens_on_Hf": 0.43}, "La": {"effective_coordination_number": 5.12, "oxygen_bond_angstrom": 2.381, "share_of_its_oxygens_on_Si": 0.48, "share_of_its_oxygens_on_Hf": 0.38}}, "Si_O_Si_bridges": 40, "oxygens_on_one_Si": 16, "O_O_bonds": 0}, "structure_from_the_learned_potentials": {"cell_angstrom": [10.5, 10.5, 31.0], "elements": "Si O Si O O O O O O Si O O Si O O O Si O O O Si O O O Si O O O O O Si O Si Si Si Si Si Si O O O O O Si Si O O O Si O O Si O Si Si O O Si O Si O O O O Si O O O O O Si O O Hf O O O O O O O O Hf Hf O Hf O O Hf O O O O O O O O O Hf Hf Hf Hf Hf Hf Hf O Hf O O O O O Hf Hf Hf Hf O O O Hf O O O Hf O O O Hf O O O O O Hf Hf O O O O Hf O Hf O O O O O In O O O La O La O In La O In O O O In La La In La O O O O O O In", "tags": "001010011000010001111111000001010000111000110110110101100110010001101110211221221112112121212112221212111221111211212211222211222212122112121221111111111111111111111111111111", "positions_angstrom": [[4.132, 8.754, 6.161], [2.688, 8.373, 5.46], [10.059, 0.166, 14.97], [7.721, 10.191, 6.523], [0.575, 10.255, 16.155], [3.812, 10.216, 6.769], [1.936, 1.716, 6.28], [0.284, 2.76, 13.114], [3.889, 0.113, 10.642], [5.612, 3.394, 6.873], [0.353, 2.418, 8.37], [10.269, 0.332, 6.876], [8.254, 7.881, 8.697], [9.203, 2.832, 10.543], [8.756, 3.938, 8.132], [3.432, 5.638, 8.58], [9.342, 2.672, 8.963], [1.549, 9.46, 10.632], [1.511, 6.763, 12.904], [8.958, 4.255, 14.65], [3.082, 9.2, 11.005], [5.477, 4.877, 10.718], [8.173, 2.428, 12.97], [1.422, 6.308, 10.201], [0.407, 1.832, 6.831], [3.043, 1.366, 8.549], [9.001, 9.326, 8.68], [4.945, 4.82, 6.45], [0.233, 7.231, 5.781], [9.774, 7.472, 16.572], [9.237, 6.753, 6.22], [3.5, 7.902, 10.062], [8.638, 3.799, 6.505], [2.546, 6.866, 9.205], [3.883, 5.871, 7.025], [1.753, 7.31, 6.307], [1.08, 5.776, 11.702], [5.925, 1.139, 16.595], [6.596, 2.499, 10.905], [9.83, 2.774, 6.004], [2.514, 5.866, 6.129], [5.71, 3.415, 8.478], [1.824, 4.351, 11.86], [1.734, 2.817, 12.385], [7.04, 8.724, 6.304], [7.142, 1.318, 17.711], [9.551, 1.739, 15.16], [8.46, 1.379, 8.485], [5.506, 3.404, 10.075], [2.975, 2.404, 13.35], [4.424, 7.41, 7.05], [8.613, 6.577, 11.681], [5.634, 8.903, 5.499], [5.78, 5.306, 12.27], [9.412, 2.882, 13.978], [9.16, 6.843, 7.842], [8.917, 5.226, 5.792], [3.126, 1.458, 10.153], [8.274, 7.382, 10.254], [3.354, 1.25, 6.981], [6.888, 8.104, 7.825], [9.937, 5.652, 11.608], [7.098, 3.296, 6.208], [4.581, 2.198, 6.469], [8.854, 0.055, 7.635], [4.14, 2.676, 10.54], [5.781, 10.324, 15.63], [1.863, 7.658, 7.926], [7.364, 5.741, 12.214], [3.472, 9.104, 12.575], [8.079, 1.998, 11.406], [8.114, 7.74, 5.557], [9.032, 1.394, 25.486], [6.611, 1.324, 20.129], [3.74, 7.916, 15.733], [6.222, 1.392, 25.536], [9.032, 4.897, 25.484], [7.902, 8.376, 21.818], [1.292, 3.143, 23.725], [3.788, 8.393, 25.487], [5.148, 8.39, 21.563], [10.397, 1.379, 21.379], [1.486, 8.379, 20.111], [10.327, 10.141, 25.113], [0.126, 6.614, 19.69], [3.977, 3.087, 21.434], [3.783, 1.399, 25.482], [0.121, 9.86, 19.677], [7.66, 1.394, 24.013], [5.221, 1.441, 21.579], [3.824, 6.642, 23.527], [7.926, 6.579, 19.907], [9.038, 8.395, 25.487], [1.995, 8.23, 18.07], [7.872, 3.129, 19.881], [3.78, 4.897, 25.488], [6.222, 4.892, 25.538], [3.817, 3.15, 23.527], [6.6, 4.908, 20.25], [5.077, 6.643, 25.113], [6.58, 8.359, 20.066], [2.411, 4.895, 24.011], [9.3, 3.128, 21.4], [9.275, 6.657, 21.404], [4.098, 6.635, 21.424], [6.543, 3.144, 23.724], [10.329, 6.644, 25.109], [4.608, 5.32, 16.958], [10.461, 8.325, 21.607], [7.884, 1.39, 21.816], [2.593, 3.186, 19.921], [9.069, 3.142, 23.53], [1.385, 4.891, 20.215], [1.053, 1.385, 19.575], [7.659, 4.894, 24.013], [3.981, 10.216, 21.361], [9.072, 10.142, 23.529], [0.973, 4.894, 25.534], [0.033, 3.365, 19.662], [9.332, 10.083, 21.407], [0.972, 1.392, 25.54], [6.229, 8.395, 25.539], [6.546, 10.143, 23.721], [5.072, 3.144, 25.111], [2.652, 4.884, 21.873], [5.422, 10.162, 19.832], [6.548, 6.645, 23.726], [5.08, 10.142, 25.111], [1.296, 10.144, 23.725], [3.822, 10.14, 23.53], [7.883, 4.852, 21.855], [9.072, 6.645, 23.527], [5.434, 6.566, 19.803], [2.415, 8.395, 24.013], [2.408, 1.394, 24.014], [2.732, 1.409, 21.899], [5.195, 4.855, 21.679], [1.298, 6.645, 23.719], [2.668, 8.4, 21.8], [10.323, 3.142, 25.113], [6.814, 8.499, 17.994], [7.664, 8.394, 24.014], [0.979, 8.392, 25.536], [2.592, 10.225, 19.831], [4.539, 1.184, 17.429], [1.795, 1.827, 11.039], [10.421, 4.91, 21.652], [3.105, 6.579, 17.563], [4.885, 6.447, 12.88], [8.704, 9.767, 15.296], [5.342, 3.205, 19.67], [9.063, 9.623, 17.749], [8.96, 7.776, 12.733], [10.049, 9.618, 11.493], [6.966, 7.016, 15.176], [3.316, 7.424, 13.679], [2.692, 10.161, 17.004], [7.954, 10.117, 19.912], [8.834, 2.799, 17.948], [9.905, 1.217, 18.339], [8.208, 0.436, 11.273], [1.97, 1.658, 17.82], [5.793, 8.313, 16.23], [5.104, 1.846, 13.29], [3.626, 3.274, 17.777], [10.096, 5.867, 17.73], [6.781, 4.72, 15.454], [0.114, 10.329, 13.522], [2.748, 6.534, 19.899], [1.569, 5.063, 17.909], [8.397, 4.68, 17.43], [5.899, 2.423, 15.564], [5.714, 4.022, 13.287], [8.846, 7.753, 14.779]]}, "structure_after_r2SCAN": {"cell_angstrom": [10.5, 10.5, 31.0], "elements": "Si O Si O O O O O O Si O O Si O O O Si O O O Si O O O Si O O O O O Si O Si Si Si Si Si Si O O O O O Si Si O O O Si O O Si O Si Si O O Si O Si O O O O Si O O O O O Si O O Hf O O O O O O O O Hf Hf O Hf O O Hf O O O O O O O O O Hf Hf Hf Hf Hf Hf Hf O Hf O O O O O Hf Hf Hf Hf O O O Hf O O O Hf O O O Hf O O O O O Hf Hf O O O O Hf O Hf O O O O O In O O O La O La O In La O In O O O In La La In La O O O O O O In", "tags": "001010011000010001111111000001010000111000110110110101100110010001101110211221221112112121212112221212111221111211212211222211222212122112121221111111111111111111111111111111", "positions_angstrom": [[4.132, 8.754, 6.161], [2.688, 8.373, 5.46], [9.772, -0.067, 14.746], [7.721, 10.191, 6.523], [0.198, 9.714, 15.84], [3.812, 10.216, 6.769], [1.936, 1.716, 6.28], [0.359, 2.732, 13.26], [3.825, 0.075, 10.694], [5.612, 3.394, 6.873], [0.353, 2.418, 8.37], [10.269, 0.332, 6.876], [8.254, 7.881, 8.697], [9.272, 2.809, 10.546], [8.756, 3.938, 8.132], [3.432, 5.638, 8.58], [9.342, 2.672, 8.963], [1.444, 9.51, 10.421], [1.23, 6.567, 12.846], [9.278, 4.182, 14.993], [2.916, 9.2, 10.963], [5.38, 4.897, 10.642], [8.252, 2.747, 13.013], [1.388, 6.282, 10.147], [0.407, 1.832, 6.831], [3.043, 1.366, 8.549], [9.001, 9.326, 8.68], [4.945, 4.82, 6.45], [0.233, 7.231, 5.781], [9.389, 6.98, 16.282], [9.237, 6.753, 6.22], [3.452, 7.911, 10.07], [8.638, 3.799, 6.505], [2.546, 6.866, 9.205], [3.883, 5.871, 7.025], [1.753, 7.31, 6.307], [0.935, 5.637, 11.568], [5.576, 0.761, 16.126], [6.656, 2.621, 10.911], [9.83, 2.774, 6.004], [2.514, 5.866, 6.129], [5.71, 3.415, 8.478], [1.74, 4.249, 11.726], [1.71, 2.755, 12.362], [7.04, 8.724, 6.304], [6.705, 0.729, 17.306], [9.357, 1.535, 15.113], [8.46, 1.379, 8.485], [5.496, 3.414, 10.068], [2.98, 2.344, 13.262], [4.424, 7.41, 7.05], [8.553, 6.46, 11.533], [5.634, 8.903, 5.499], [5.692, 5.308, 12.202], [9.49, 2.85, 14.114], [9.16, 6.843, 7.842], [8.917, 5.226, 5.792], [3.097, 1.425, 10.152], [8.164, 7.342, 10.192], [3.354, 1.25, 6.981], [6.888, 8.104, 7.825], [9.812, 5.464, 11.353], [7.098, 3.296, 6.208], [4.581, 2.198, 6.469], [8.854, 0.055, 7.635], [4.179, 2.59, 10.543], [5.61, 10.147, 14.923], [1.863, 7.658, 7.926], [7.294, 5.689, 12.116], [3.082, 9.028, 12.548], [8.114, 2.14, 11.503], [8.114, 7.74, 5.557], [8.478, 0.753, 24.956], [6.085, 0.704, 19.641], [3.53, 7.569, 15.464], [5.669, 0.751, 25.006], [8.479, 4.256, 24.954], [7.366, 7.755, 21.308], [0.739, 2.502, 23.194], [3.234, 7.752, 24.957], [4.624, 7.759, 21.03], [9.856, 0.757, 20.923], [0.931, 7.7, 19.626], [9.773, 9.5, 24.583], [-0.4, 5.94, 19.147], [3.47, 2.479, 20.903], [3.229, 0.758, 24.952], [-0.368, 9.236, 19.246], [7.106, 0.753, 23.483], [4.67, 0.814, 21.07], [3.27, 6.001, 22.997], [7.349, 5.999, 19.415], [8.485, 7.754, 24.957], [1.525, 7.544, 17.603], [7.354, 2.473, 19.414], [3.226, 4.256, 24.958], [5.668, 4.251, 25.007], [3.264, 2.509, 22.997], [6.113, 4.286, 19.684], [4.523, 6.002, 24.583], [6.052, 7.741, 19.544], [1.858, 4.254, 23.481], [8.779, 2.502, 20.908], [8.743, 6.014, 20.87], [3.589, 5.997, 20.918], [5.989, 2.503, 23.194], [9.776, 6.002, 24.578], [4.188, 4.745, 16.512], [9.924, 7.662, 21.114], [7.342, 0.744, 21.319], [2.094, 2.597, 19.416], [8.515, 2.501, 23.0], [0.84, 4.278, 19.709], [0.616, 0.778, 19.203], [7.106, 4.253, 23.483], [3.456, 9.576, 20.835], [8.518, 9.501, 22.999], [0.42, 4.253, 25.004], [-0.459, 2.741, 19.192], [8.803, 9.449, 20.922], [0.419, 0.752, 25.01], [5.675, 7.754, 25.008], [5.992, 9.502, 23.191], [4.519, 2.503, 24.581], [2.127, 4.255, 21.361], [4.875, 9.552, 19.302], [5.994, 6.004, 23.196], [4.526, 9.501, 24.581], [0.742, 9.503, 23.195], [3.269, 9.499, 23.0], [7.352, 4.23, 21.312], [8.519, 6.004, 22.997], [4.868, 5.95, 19.215], [1.862, 7.754, 23.483], [1.855, 0.753, 23.484], [2.149, 0.774, 21.305], [4.689, 4.231, 21.114], [0.745, 6.004, 23.189], [2.133, 7.756, 21.287], [9.769, 2.501, 24.583], [6.313, 7.98, 17.482], [7.111, 7.753, 23.484], [0.426, 7.751, 25.006], [2.089, 9.551, 19.303], [4.116, 0.617, 16.786], [1.754, 1.786, 11.006], [9.894, 4.285, 21.169], [2.784, 6.004, 17.26], [4.773, 6.51, 12.657], [8.39, 9.54, 14.869], [4.829, 2.566, 19.126], [8.612, 9.066, 17.368], [9.022, 7.651, 12.522], [9.918, 9.621, 11.346], [6.749, 6.745, 14.749], [3.064, 7.216, 13.45], [2.283, 9.527, 16.733], [7.422, 9.487, 19.44], [8.388, 2.214, 17.498], [9.426, 0.625, 17.983], [8.112, 0.56, 11.484], [1.502, 1.056, 17.427], [5.547, 8.166, 15.596], [5.08, 1.692, 13.053], [3.082, 2.667, 17.261], [9.73, 5.1, 16.93], [6.271, 4.585, 15.482], [-0.06, 10.408, 13.312], [2.235, 5.897, 19.428], [1.185, 4.432, 17.4], [7.798, 4.131, 17.257], [5.646, 2.2, 15.334], [5.57, 4.025, 13.193], [8.66, 7.469, 14.489]]}, "run_times": ["melt and quench of 2 cells with the learned potential PET-MAD, 64 runs (174 atoms): 2,218 to 4,965 s each on 4 vCPUs (AMD EPYC, Intel Xeon).", "r²SCAN relaxation, 128 runs (174 atoms): 149 to 1,180 s each on 16 vCPUs (AMD EPYC, Intel Xeon).", "HSE06 single point, 4 runs (174 atoms): 470 to 795 s each on 16 vCPUs (AMD EPYC, Intel Xeon)."]}